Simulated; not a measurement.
{"material": "amorphous SiO₂/largely crystalline HfO₂ with an oxide layer of 75% Rb and 25% Ti", "family": "dipole layers between amorphous silica and largely crystalline hafnia", "design": {"dopant": "Ti", "codopant": "Rb", "share": 75}, "added_cations_1e14_per_cm2": {"Rb": 5.44, "Ti": 1.81}, "method": "Learned potentials made this structure. NEP89 quenched the two films, and PET-MAD relaxed them, and then, with every mass set to 25 u, melted the middle of the stack at 5000 K, held it at 3200 K for 4.5 ps, cooled it to 1400 K in 9 ps and then to 100 K, and relaxed it. r²SCAN at 500 eV (PAW, Γ point, dipole correction) then relaxed it for up to 12 steps, towards 0.12 eV/Å. Atoms tagged 0 stayed where the potentials put them, and those tagged 2 moved as one body. The undoped stacks' and crystalline oxides' values were calculated beforehand in the DFT code, with the same PAW files. A threshold shift is the vacuum step of a blank, which is the same stack with a layer of HfO₂, less this stack's.", "check_against_measurements": "This method missed its check: for six elements, differences between mean shifts were 0.32 V off, where 0.25 was allowed and predicting no change gives 0.44. That supports a large change's direction, and not its size. The other quantities are unchecked. No measured shift was compared for Rb. Measured with Ti alone, in other stacks: about +0.25 V for 1 nm of its oxide (Maeng et al., Applied Physics Letters 96, 082905, 2010).", "limits": "There is no silicon channel, gate metal or fixed charge, and the layer was put at the interface by hand. The potentials have no explicit long-range electrostatics. PET-MAD's energies favour large dipoles more than r²SCAN's do, so it probably exaggerates differences between layers. The slab's free faces can set its gap. The melt's height is fixed by an assumed volume for each oxide, which the added thickness mostly repeats.", "note": "This is one small glass. Its step scatters from glass to glass by 0.6 to 1.2 V, depending on the layer, so only the mean of many is a prediction. A state's shares are as the DFT code divides it among the atoms, and another division would give other shares.", "zero_of_the_shifts": "The blank only adds HfO₂ to HfO₂, which should shift nothing, yet its vacuum step lies 0.26 ± 0.05 V from that of the stack with no layer, for an unknown cause. So the zero of these shifts is unsure by about that much, and those from the blank were mostly more negative than the measured ones.", "threshold_shift_of_all_cells_V": {"mean": -1.564, "standard_error": 0.106, "cells": 126, "mean_from_the_stack_with_no_layer": -1.302}, "r2SCAN": {"vacuum_step_hafnia_less_silica_eV": 1.695, "slab_gap_eV": 2.672, "highest_filled_state_shares": {"O": 0.95, "Si": 0.0, "Hf": 0.05, "Rb": 0.0, "Ti": 0.0}, "lowest_empty_state_shares": {"O": 0.65, "Si": 0.33, "Hf": 0.0, "Rb": 0.02, "Ti": 0.0}, "threshold_shift_V": -3.112, "largest_force_left_eV_per_angstrom": 0.092, "dopants": {"Rb": {"effective_coordination_number": 6.95, "oxygen_bond_angstrom": 2.962, "share_of_its_oxygens_on_Si": 0.68, "share_of_its_oxygens_on_Hf": 0.37}, "Ti": {"effective_coordination_number": 4.15, "oxygen_bond_angstrom": 1.87, "share_of_its_oxygens_on_Si": 0.5, "share_of_its_oxygens_on_Hf": 0.5}}, "Si_O_Si_bridges": 44, "oxygens_on_one_Si": 8, "O_O_bonds": 0}, "structure_from_the_learned_potentials": {"cell_angstrom": [10.5, 10.5, 29.0], "elements": "O O O O O O Si O O O O O Si Si O O Si O O Si O O Si Si O O O Si O Si Si O O O O O Si O O O Si O O Si Si Si O Si Si Si Si Si O O Si Si O O O O O Si O O Si O O O O O O O Hf O Hf Hf O Hf Hf Hf O Hf O O O O O O O Hf Hf O Hf Hf O O O O Hf O O O Hf O O O O Hf O O O O O Hf O O O Hf Hf Hf O Hf O O O Hf Hf O O O O O O O O O O Hf Hf O O O Hf O O Rb Rb O O Rb Rb O Rb Rb O Ti Ti O O", "tags": "110111010000111101000011111101010110011010100010111110011111100110000001211121212222122121212111212211212112111221112111122221221122122221211122111111111111111", "positions_angstrom": [[8.628, 3.288, 11.785], [2.088, 0.966, 12.33], [5.738, 10.232, 6.154], [6.634, 7.145, 13.547], [10.35, 5.122, 12.283], [3.623, 3.11, 11.631], [6.43, 6.566, 7.382], [1.417, 7.18, 11.886], [1.25, 0.537, 7.267], [0.655, 1.933, 5.147], [3.642, 8.702, 6.592], [6.142, 5.999, 8.904], [4.701, 3.717, 10.554], [4.988, 6.628, 9.9], [10.062, 1.366, 8.942], [6.87, 9.867, 18.399], [0.728, 7.141, 7.783], [2.2, 1.894, 9.324], [9.621, 7.134, 5.237], [8.644, 1.46, 8.122], [10.139, 5.967, 7.541], [3.02, 0.403, 5.474], [6.444, 8.209, 12.359], [6.066, 0.544, 12.986], [5.556, 9.512, 12.744], [6.924, 0.64, 14.331], [9.65, 7.71, 13.014], [0.347, 6.582, 12.975], [0.461, 9.756, 5.042], [6.84, 10.486, 15.885], [0.999, 1.764, 8.304], [5.739, 7.47, 11.046], [2.16, 6.698, 7.131], [0.902, 7.116, 9.371], [4.515, 2.869, 9.159], [4.944, 6.432, 6.668], [1.363, 0.512, 5.651], [7.802, 2.264, 9.345], [10.166, 8.816, 10.718], [7.773, 0.113, 7.896], [3.768, 1.393, 9.235], [8.379, 9.39, 5.725], [7.829, 8.944, 11.844], [7.14, 9.61, 6.782], [4.124, 10.233, 6.532], [3.674, 7.267, 7.303], [1.245, 0.604, 14.803], [10.28, 2.947, 6.132], [1.23, 8.247, 10.575], [9.432, 9.069, 12.125], [3.547, 1.486, 12.002], [7.455, 2.526, 10.941], [9.472, 4.382, 17.32], [0.056, 8.493, 7.188], [9.87, 8.713, 5.735], [0.778, 0.942, 13.35], [2.331, 9.261, 10.264], [4.645, 1.337, 13.19], [4.26, 5.284, 10.466], [0.691, 6.323, 14.487], [6.25, 3.637, 10.98], [9.252, 5.818, 6.184], [8.962, 2.128, 6.67], [6.932, 1.219, 11.755], [9.73, 3.724, 12.95], [9.746, 4.379, 5.541], [3.961, 7.389, 8.898], [6.796, 8.162, 7.446], [7.65, 5.815, 6.59], [4.055, 0.388, 8.025], [0.745, 3.134, 7.447], [4.179, 0.79, 10.667], [5.158, 6.729, 22.428], [6.907, 1.866, 18.416], [5.136, 0.524, 18.58], [8.538, 5.832, 18.477], [5.157, 2.845, 23.902], [6.904, 8.455, 19.844], [3.407, 4.141, 23.532], [1.635, 0.472, 18.766], [1.658, 2.846, 23.904], [6.909, 9.392, 23.529], [10.408, 0.362, 22.143], [6.907, 2.892, 21.947], [6.933, 7.15, 18.308], [5.16, 8.097, 23.899], [5.157, 0.038, 23.954], [5.145, 4.328, 20.05], [3.406, 2.89, 21.947], [1.834, 5.816, 18.384], [3.408, 9.392, 23.529], [3.319, 9.845, 18.253], [6.905, 4.141, 23.531], [10.343, 3.062, 19.847], [5.101, 9.546, 20.07], [1.276, 5.159, 16.594], [3.408, 0.364, 22.14], [10.496, 9.754, 18.255], [8.656, 6.728, 22.429], [10.411, 8.142, 21.943], [1.646, 9.528, 20.172], [8.673, 1.749, 20.297], [10.408, 9.389, 23.53], [1.648, 1.77, 20.34], [3.409, 5.614, 22.142], [10.422, 6.857, 18.316], [1.495, 4.251, 19.652], [1.657, 6.728, 22.427], [8.711, 9.504, 20.017], [3.544, 4.586, 18.176], [8.743, 4.315, 19.906], [8.658, 8.097, 23.9], [8.657, 0.038, 23.958], [6.892, 3.23, 19.829], [3.419, 7.134, 18.196], [5.442, 0.547, 16.489], [10.408, 2.889, 21.949], [8.645, 0.49, 18.553], [10.418, 8.322, 19.798], [3.424, 3.204, 19.77], [10.453, 1.764, 18.342], [5.159, 1.478, 22.429], [3.409, 8.141, 21.945], [1.657, 5.287, 23.954], [5.157, 5.288, 23.956], [5.185, 5.821, 18.497], [1.658, 1.478, 22.431], [8.659, 2.847, 23.904], [6.836, 4.622, 18.257], [5.099, 1.797, 20.264], [8.654, 5.287, 23.958], [6.906, 5.614, 22.142], [1.708, 6.989, 20.239], [6.911, 8.142, 21.944], [1.657, 8.096, 23.898], [6.91, 0.366, 22.141], [1.658, 0.037, 23.957], [3.4, 8.415, 19.812], [10.407, 4.142, 23.533], [8.263, 0.437, 16.505], [5.134, 7.005, 20.225], [8.659, 6.992, 20.269], [8.66, 1.479, 22.432], [10.405, 5.614, 22.144], [5.567, 6.185, 16.237], [8.568, 6.206, 10.338], [2.84, 2.882, 15.778], [9.309, 4.133, 14.446], [3.316, 1.826, 18.318], [10.119, 8.987, 15.67], [1.532, 4.556, 10.169], [8.56, 6.453, 16.081], [3.549, 8.794, 15.605], [7.107, 3.201, 15.948], [10.057, 10.395, 12.824], [6.878, 7.068, 15.484], [10.086, 5.226, 15.848], [0.241, 2.48, 13.04], [6.745, 8.865, 15.686]]}, "structure_after_r2SCAN": {"cell_angstrom": [10.5, 10.5, 29.0], "elements": "O O O O O O Si O O O O O Si Si O O Si O O Si O O Si Si O O O Si O Si Si O O O O O Si O O O Si O O Si Si Si O Si Si Si Si Si O O Si Si O O O O O Si O O Si O O O O O O O Hf O Hf Hf O Hf Hf Hf O Hf O O O O O O O Hf Hf O Hf Hf O O O O Hf O O O Hf O O O O Hf O O O O O Hf O O O Hf Hf Hf O Hf O O O Hf Hf O O O O O O O O O O Hf Hf O O O Hf O O Rb Rb O O Rb Rb O Rb Rb O Ti Ti O O", "tags": "110111010000111101000011111101010110011010100010111110011111100110000001211121212222122121212111212211212112111221112111122221221122122221211122111111111111111", "positions_angstrom": [[8.593, 3.384, 11.713], [2.102, 0.941, 12.27], [5.738, 10.232, 6.154], [6.714, 7.273, 13.508], [10.284, 5.278, 12.177], [3.604, 3.122, 11.565], [6.43, 6.566, 7.382], [1.405, 7.337, 11.825], [1.25, 0.537, 7.267], [0.655, 1.933, 5.147], [3.642, 8.702, 6.592], [6.142, 5.999, 8.904], [4.685, 3.738, 10.502], [4.989, 6.639, 9.902], [10.063, 1.352, 8.931], [6.831, 10.168, 17.988], [0.728, 7.141, 7.783], [2.203, 1.919, 9.305], [9.621, 7.134, 5.237], [8.644, 1.46, 8.122], [10.139, 5.967, 7.541], [3.02, 0.403, 5.474], [6.469, 8.289, 12.313], [6.08, 0.616, 12.85], [5.548, 9.587, 12.623], [7.027, 0.766, 14.103], [9.626, 7.869, 12.873], [0.3, 6.73, 12.879], [0.461, 9.756, 5.042], [6.869, 10.711, 15.709], [0.999, 1.764, 8.304], [5.744, 7.486, 11.026], [2.16, 6.698, 7.131], [0.882, 7.119, 9.362], [4.515, 2.874, 9.112], [4.944, 6.432, 6.668], [1.363, 0.512, 5.651], [7.814, 2.348, 9.264], [10.159, 8.932, 10.584], [7.773, 0.113, 7.896], [3.762, 1.402, 9.222], [8.379, 9.39, 5.725], [7.808, 9.043, 11.682], [7.14, 9.61, 6.782], [4.124, 10.233, 6.532], [3.674, 7.267, 7.303], [1.097, 0.89, 14.695], [10.28, 2.947, 6.132], [1.212, 8.339, 10.481], [9.404, 9.215, 11.978], [3.544, 1.502, 11.959], [7.444, 2.606, 10.858], [9.607, 4.548, 17.343], [0.056, 8.493, 7.188], [9.87, 8.713, 5.735], [0.732, 1.105, 13.198], [2.288, 9.334, 10.041], [4.661, 1.398, 13.118], [4.23, 5.299, 10.428], [0.636, 6.476, 14.381], [6.238, 3.713, 10.902], [9.252, 5.818, 6.184], [8.962, 2.128, 6.67], [6.884, 1.27, 11.564], [9.75, 3.828, 12.82], [9.746, 4.379, 5.541], [3.961, 7.389, 8.898], [6.796, 8.162, 7.446], [7.65, 5.815, 6.59], [4.055, 0.388, 8.025], [0.745, 3.134, 7.447], [4.176, 0.789, 10.636], [5.109, 7.1, 22.061], [6.86, 2.176, 18.075], [5.094, 0.858, 18.241], [8.508, 6.113, 18.211], [5.108, 3.216, 23.534], [6.861, 8.78, 19.45], [3.358, 4.512, 23.164], [1.596, 0.806, 18.416], [1.609, 3.216, 23.537], [6.86, 9.763, 23.162], [10.359, 0.733, 21.776], [6.859, 3.262, 21.58], [6.924, 7.481, 17.812], [5.111, 8.468, 23.532], [5.108, 0.408, 23.586], [5.096, 4.665, 19.718], [3.357, 3.261, 21.58], [1.805, 6.127, 18.11], [3.359, 9.762, 23.162], [3.286, 10.157, 17.889], [6.856, 4.512, 23.164], [10.27, 3.451, 19.432], [5.077, 9.894, 19.704], [1.312, 5.234, 16.357], [3.359, 0.734, 21.773], [10.459, 10.05, 17.921], [8.607, 7.098, 22.062], [10.362, 8.513, 21.576], [1.612, 9.875, 19.815], [8.633, 2.121, 19.922], [10.359, 9.76, 23.163], [1.611, 2.126, 19.956], [3.36, 5.985, 21.775], [10.407, 7.149, 17.945], [1.47, 4.604, 19.38], [1.608, 7.098, 22.06], [8.655, 9.845, 19.673], [3.5, 4.891, 17.855], [8.646, 4.68, 19.695], [8.609, 8.467, 23.533], [8.608, 0.409, 23.591], [6.841, 3.551, 19.496], [3.376, 7.438, 17.866], [5.437, 0.847, 16.145], [10.36, 3.26, 21.582], [8.636, 0.826, 18.247], [10.384, 8.659, 19.441], [3.37, 3.514, 19.437], [10.415, 2.052, 18.0], [5.11, 1.849, 22.062], [3.36, 8.511, 21.578], [1.608, 5.658, 23.588], [5.108, 5.658, 23.589], [5.124, 6.101, 18.176], [1.609, 1.848, 22.064], [8.61, 3.218, 23.537], [6.815, 4.935, 17.927], [5.05, 2.142, 19.901], [8.605, 5.658, 23.59], [6.857, 5.984, 21.775], [1.661, 7.348, 19.876], [6.862, 8.513, 21.577], [1.608, 8.467, 23.531], [6.861, 0.736, 21.774], [1.61, 0.408, 23.59], [3.365, 8.765, 19.455], [10.358, 4.512, 23.166], [8.304, 0.746, 16.218], [5.142, 7.362, 19.836], [8.588, 7.357, 19.875], [8.611, 1.85, 22.065], [10.356, 5.984, 21.776], [5.427, 6.386, 15.978], [8.532, 6.359, 10.321], [2.942, 3.154, 15.461], [9.411, 4.122, 14.349], [3.289, 2.141, 17.959], [10.062, 9.139, 15.474], [1.508, 4.562, 10.217], [8.529, 6.454, 15.912], [3.636, 9.044, 15.351], [6.994, 3.454, 15.621], [10.022, 10.562, 12.642], [6.866, 7.273, 15.543], [10.135, 5.29, 15.746], [0.338, 2.644, 12.687], [6.772, 9.094, 15.494]]}, "run_times": ["melt and quench of 2 cells with the learned potential PET-MAD, 64 runs (159 atoms): 2,963 to 5,869 s each on 4 vCPUs (AMD EPYC, Intel Xeon).", "r²SCAN relaxation, 126 runs (159 atoms): 98 to 1,283 s each on 16 vCPUs (AMD EPYC, Intel Xeon).", "HSE06 single point, 4 runs (159 atoms): 597 to 708 s each on 16 vCPUs (AMD EPYC)."]}